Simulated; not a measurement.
{"formula": "AgInSn2Br6", "space_group": "R3", "property": "spin–orbit splittings at the band edges", "method": {"name": "r²SCAN with spin–orbit coupling", "program": "dft", "known_error": "In our tests on 11 semiconductors with no atom heavier than tellurium, r²SCAN's split-off energies were typically 5% under the measured ones (in Carrier and Wei, arXiv:cond-mat/0403409), while its gaps are usually too narrow, and its spin splittings have had only one test against measurement (Sakano et al., arXiv:1205.3005)."}, "notes": ["The bands, and so the gap, were made self-consistent with spin–orbit coupling, with no atom moved.", "Coordinates of k are in the reciprocal axes of the conventional cell.", "The remaining notes are on the crystal's structure and ground state.", "r²SCAN+rVV10 puts Cu's and Ag's filled d levels too high, so such a compound's gap is typically 1 to 2 eV too narrow, and can close.", "With spin–orbit coupling a gap in r²SCAN+rVV10 is usually too narrow, so it needn't be nearer the real one than the gap without."], "caution": "The crystal's structure or ground state is in some doubt; see the notes after the results.", "structure": {"cell": {"a": 7.33, "c": 21.33}, "sites": [["Ag", "3a", 0, 0, 0], ["In", "3a", 0, 0, 0.4858], ["Sn", "3a", 0, 0, 0.1845], ["Sn", "3a", 0, 0, 0.6677], ["Br", "9b", 0.0349, 0.3301, 0.9194], ["Br", "9b", 0.0278, 0.7002, 0.7413]], "relaxed_in": "r²SCAN+rVV10", "starting_structure": "a calculated one from the Alexandria database"}, "values": {"r²SCAN_gap_without_the_coupling_eV": 2.08, "r²SCAN_gap_with_the_coupling_eV": 1.96, "valence_top_at": "Γ", "conduction_bottom_at": "near k = (0, 0, 0.19)", "valence_spin_splitting_meV": 0, "valence_spin_splitting_coefficient_α_eV_Å": 0.14, "conduction_spin_splitting_meV": 64, "conduction_spin_splitting_coefficient_α_eV_Å": 0.56}, "ground_state": {"method": "r²SCAN+rVV10", "program": "dft", "energy_above_hull_meV_per_atom": 101, "magnetic_order": "none"}, "notes_on_the_results": {"notes": ["Without the coupling, the conduction edge at Γ has three levels within 196 meV. With it, the second pair of levels there lies 204 meV higher than the first, and the third 420 meV higher. The closest fit to one threefold level has a split-off energy of 273 meV. That doesn't count as a value, since the fit misses one of the levels by 65 meV.", "Without the coupling, the valence edge isn't a threefold level that lies clear of the other bands, so it gets no split-off energy.", "Spins at the valence edge: the band's two branches lie within 1 meV of each other. Near Γ they part by 2αk, with a linear coefficient α of 0.14 eV Å across [0 0 1] and 0.06 along it. The spins mix Rashba's pattern with a radial one. Their component along any one axis makes up at most 46% of their squared length, with each direction of k weighted by its splitting squared. Rashba's pattern makes up 56% of the spins' squared length, with the same weights.", "Spins at the conduction edge: the band's two branches lie 64 meV apart. The edge lies 0.055 Å⁻¹ from Γ, where time reversal makes them meet, and 14 meV lower than the band there. Near Γ they part by 2αk, with a linear coefficient α of 0.56 eV Å along [0 0 1] and 0.40 across it. The spins mix Rashba's pattern with a radial one. Their component along any one axis makes up at most 42% of their squared length, with each direction of k weighted by its splitting squared. Rashba's pattern makes up 51% of the spins' squared length, with the same weights.", "The remaining notes are on the crystal's structure and ground state.", "The crystal's relaxation moved far from the starting structure."]}, "run_times": {"this_property": ["r²SCAN single point, 2 runs (10 atoms): 11 s (32 k-points) and 20 s (5×5×5 k-mesh) on 4 vCPUs (Intel Xeon).", "r²SCAN single point with band energies, 3 runs (10 atoms, 32 k-points): from 17 s (bands at 15 k-points) to 30 s (bands at 50 k-points) on 4 vCPUs (Intel Xeon), summing to 69 s.", "r²SCAN+SOC single point with band energies (10 atoms, 32 k-points, with a search for the band edges over many further k-points): 49 s on 16 vCPUs (Intel Xeon).", "Together these used 20 vCPU-minutes."]}}